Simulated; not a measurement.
{"material": "amorphous Zr₆₇Co₃₃", "nominal_atomic_percent": {"Co": 33.0, "Zr": 67.0}, "how_its_cells_were_made": "The learned potential PET-OMat-S 1.0 cooled 6 melts of about 100 atoms (starting temperature 1800 to 2000 K) at 14 to 16 K/ps, with its pressure corrected to DFT's, to 45% of their starting temperature, and then to 300 K in a few ps. VASP, in r²SCAN at one k-point, with collinear spin from a ferromagnetic start, then relaxed each glass's atoms and volume at 0 K. So fast a quench leaves more disorder than a real glass has, and the composition may really crystallise or unmix.", "cell": "Number 3 of 5. One cell's values scatter about the glass's.", "atoms_in_the_cell": {"Co": 34, "Zr": 69}, "structure": {"method": "A learned potential's quench, relaxed in r²SCAN by VASP.", "cubic_cell_side_angstrom": 12.436, "positions_angstrom": {"Co": [[1.5, 9.34, 11.94], [11.87, 9.18, 4.73], [8.97, 8.21, 10.63], [4.93, 8.3, 10.3], [5.34, 4.13, 1.28], [9.38, 0.24, 1.53], [9.77, 10.6, 5.66], [4.56, 6.79, 8.53], [7.27, 0.17, 2.7], [3.24, 2.32, 0.61], [11.48, 11.18, 9.16], [3.22, 10.58, 3.11], [4.1, 4.74, 9.58], [7.32, 5.84, 1.37], [0.71, 5.15, 1.97], [10.43, 6.35, 11.19], [11.75, 9.68, 0.61], [7.86, 2.61, 10.96], [3.93, 6.06, 4.35], [5.93, 2.35, 7.19], [4.83, 0.23, 12.29], [9.09, 3.3, 4.8], [7.51, 9.21, 7.03], [0.8, 1.3, 12.01], [0.33, 1.85, 3.82], [7.92, 10.4, 1.47], [11.03, 2.01, 5.41], [0.35, 7.11, 8.68], [10.22, 5.71, 5.65], [3.73, 11.49, 8.64], [5.21, 6.87, 2.0], [1.8, 5.07, 5.7], [4.17, 2.21, 5.05], [4.92, 11.98, 4.1]], "Zr": [[9.7, 10.62, 11.95], [2.52, 0.6, 3.84], [0.87, 9.7, 2.52], [3.07, 7.33, 6.61], [12.15, 4.44, 4.16], [7.08, 7.47, 9.12], [3.98, 10.37, 11.03], [7.43, 8.09, 2.89], [0.84, 2.71, 1.5], [10.88, 0.36, 7.27], [12.23, 11.9, 4.67], [10.35, 1.86, 12.13], [5.38, 2.84, 11.58], [9.69, 7.75, 0.72], [2.56, 11.97, 0.93], [6.77, 8.5, 12.31], [11.22, 3.96, 7.12], [7.74, 3.13, 1.43], [5.02, 9.53, 7.71], [11.74, 8.59, 10.4], [1.79, 6.97, 3.65], [5.02, 1.59, 2.19], [8.1, 5.43, 11.56], [11.84, 12.27, 1.52], [5.48, 10.77, 1.76], [5.18, 5.99, 11.61], [2.29, 10.12, 5.58], [7.01, 10.5, 4.59], [11.33, 7.32, 3.14], [2.34, 3.78, 11.24], [9.42, 8.12, 5.6], [9.07, 0.34, 9.8], [3.47, 8.5, 0.89], [8.49, 2.09, 7.41], [0.47, 7.12, 0.5], [2.94, 3.69, 3.62], [9.97, 10.16, 2.91], [6.3, 7.18, 5.98], [3.14, 5.42, 1.29], [6.7, 1.83, 4.8], [10.07, 6.63, 8.43], [3.01, 0.73, 10.58], [8.02, 4.74, 6.39], [10.34, 2.31, 2.77], [9.58, 3.76, 9.67], [2.53, 7.12, 10.58], [0.46, 11.49, 11.01], [5.95, 4.88, 3.63], [1.77, 5.03, 8.24], [1.43, 2.45, 6.1], [9.19, 0.3, 4.6], [8.98, 5.44, 3.37], [1.42, 12.23, 7.78], [10.71, 4.79, 0.93], [12.41, 6.92, 6.19], [7.34, 0.29, 12.42], [4.51, 4.53, 6.41], [0.06, 2.0, 9.53], [7.5, 11.84, 7.16], [9.39, 9.78, 8.65], [1.99, 9.39, 8.76], [5.93, 0.85, 9.33], [6.93, 10.57, 10.13], [12.18, 5.04, 10.42], [4.37, 0.25, 6.51], [6.45, 4.22, 8.93], [11.94, 9.79, 7.09], [3.52, 2.55, 8.43], [4.54, 8.57, 3.95]]}}, "density": {"method": "The volume that VASP's r²SCAN gave after the learned potential's quench.", "known_error": "Against 31 measured amorphous metals it was 3% high on average, and its root-mean-square error in a change was 9%.", "g_per_cm3": 7.16}}